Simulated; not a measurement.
{"formula": "CsReF6", "space_group": "R-3", "property": "phonon spectrum", "method": {"name": "harmonic phonons by finite displacements in r²SCAN", "program": "The DFT code for the forces and phonopy 4.13 for the dynamical matrices, with our own scripts for the force constants, their interpolation and the sums", "known_error": "In our tests of r²SCAN on magnetic insulators, mostly with a U, the highest optical frequency at Γ, without any longitudinal shift, was typically 1% from the measured one and at worst 35% (17 crystals), and the entropy, which lacks the spins' part, up to 22% too low (4). Those tests had phonopy's usual interpolation, and not this one, which hasn't been tested against measurement. It's least sure for the softest sound waves, which it can make too stiff or too soft, and so for the displacements, above all in layers, chains or molecules."}, "notes": ["The force constants are from frozen waves at 8 distinct wavevectors, on a superlattice that is at least 10 Å across. One further wave was calculated apart, and the interpolation doesn't use it.", "Its magnetic state has less symmetry than its space group, as has any distortion that comes with it, which can split modes, and where it makes two kinds of one named point, the softer is listed.", "The LO–TO splitting is from Born charges and ε∞ found by perturbation theory with PBEsol+U, on the crystal as relaxed in PBEsol+U, with a U of 2.5 eV on Re, so the longitudinal modes and the highest frequency are less sure than the rest.", "The sums over the modes are given whether or not the crystal survives to each temperature, and leave out anharmonicity, thermal expansion and the spins' part.", "An instability between the calculated wavevectors could be missed, as could a weak one to a uniform strain.", "The Debye temperature is that of a Debye spectrum with the same mean frequency, and can lie far from the usual one, which rests on the sound waves.", "Wavevectors q are in the reciprocal axes of the conventional cell.", "The values leave out spin–orbit coupling.", "The remaining notes are on the crystal's structure and ground state.", "The magnetic orders were compared without spin–orbit coupling, which is strong on Re, and can change which is lowest.", "r²SCAN can choose the wrong magnetic order, or give one to a crystal that really has none."], "caution": "The crystal's structure or ground state is in some doubt; see the notes after the results.", "structure": {"cell": {"a": 7.857, "c": 8.057}, "sites": [["Cs", "3a", 0, 0, 0], ["Re", "3b", 0, 0, 0.5], ["F", "18f", 0.0501, 0.2146, 0.639]], "relaxed_in": "r²SCAN", "starting_structure": "a measured one from the Crystallography Open Database"}, "values": {"has_imaginary_modes": false, "highest_frequency_cm-1": 688, "optical_frequencies_at_gamma_cm-1": [62, 66, 69, 71, 75, 79, 135, 136, 164, 168, 208, 228, 230, 272, 294, 556, 566, 606, 614, 617, 688], "frequencies_at_zone_boundary_cm-1": {"q = (0, 1/2, 1)": [16, 33, 39, 53, 60, 67, 70, 73, 75, 100, 139, 163, 170, 207, 230, 248, 276, 294, 573, 574, 606, 619, 646, 680], "q = (1/2, 0, 1/2)": [31, 41, 43, 49, 49, 56, 62, 83, 86, 129, 134, 163, 174, 209, 233, 237, 277, 292, 555, 578, 607, 613, 670, 680], "q = (0, 0, 3/2)": [38, 44, 44, 51, 58, 59, 60, 68, 74, 102, 137, 165, 170, 205, 246, 248, 280, 287, 564, 578, 615, 627, 633, 674]}, "dispersion_cm-1": {"(ζ, 0, 0)": {"ζ = 0": [0, 0, 0, 66, 69, 71, 75, 79, 79, 135, 136, 166, 168, 210, 230, 239, 272, 294, 556, 568, 606, 614, 671, 688], "ζ = 3/8*": [16, 25, 37, 59, 60, 63, 70, 80, 83, 126, 135, 166, 171, 208, 232, 242, 274, 293, 558, 570, 602, 621, 665, 683], "ζ = 3/4*": [22, 37, 41, 48, 56, 63, 69, 77, 80, 112, 137, 163, 173, 207, 236, 243, 276, 292, 559, 576, 605, 629, 647, 677], "ζ = 9/8*": [22, 31, 37, 52, 62, 68, 70, 72, 76, 108, 144, 167, 171, 206, 239, 244, 274, 291, 555, 584, 610, 624, 642, 678], "ζ = 3/2": [18, 37, 44, 52, 60, 66, 70, 70, 74, 111, 152, 166, 169, 206, 238, 245, 274, 290, 555, 584, 615, 615, 643, 681]}, "(ζ, ζ, 0)": {"ζ = 0": [0, 0, 0, 65, 68, 71, 75, 79, 81, 135, 136, 165, 168, 208, 230, 240, 273, 294, 556, 578, 606, 615, 662, 688], "ζ = 1/6*": [14, 20, 32, 61, 64, 66, 71, 75, 85, 133, 135, 166, 171, 208, 232, 240, 274, 292, 555, 577, 603, 622, 659, 684], "ζ = 1/4*": [19, 28, 46, 55, 57, 66, 70, 74, 83, 130, 136, 166, 172, 207, 234, 240, 275, 291, 554, 576, 604, 627, 654, 681], "ζ = 1/3*": [21, 35, 46, 52, 59, 64, 69, 73, 81, 126, 137, 165, 172, 207, 236, 240, 276, 290, 555, 574, 607, 630, 648, 677], "ζ = 1/2": [23, 36, 41, 52, 58, 69, 70, 73, 76, 122, 139, 164, 170, 207, 236, 243, 277, 290, 557, 570, 617, 631, 639, 674]}, "(0, 0, ζ)": {"ζ = 0": [0, 0, 0, 62, 68, 71, 75, 79, 86, 135, 136, 164, 171, 209, 228, 235, 280, 294, 556, 576, 606, 617, 665, 688], "ζ = 3/8*": [12, 15, 35, 60, 67, 71, 73, 77, 81, 130, 137, 165, 172, 208, 231, 236, 277, 294, 552, 581, 604, 623, 660, 686], "ζ = 3/4*": [21, 28, 37, 56, 63, 65, 71, 75, 80, 116, 140, 166, 173, 207, 236, 239, 273, 293, 552, 583, 606, 629, 648, 681], "ζ = 9/8*": [25, 33, 38, 53, 60, 66, 69, 71, 75, 105, 141, 166, 171, 206, 241, 245, 277, 290, 559, 581, 610, 629, 637, 676], "ζ = 3/2": [38, 44, 44, 51, 58, 59, 60, 68, 74, 102, 137, 165, 170, 205, 246, 248, 280, 287, 564, 578, 615, 627, 633, 674]}}, "density_of_states": {"bin_width_cm-1": 40, "percent_of_modes": [9, 26, 4, 6, 8, 9, 8, 4, 0, 0, 0, 0, 0, 3, 5, 9, 5, 2]}, "mean_frequency_cm-1": 252, "mean_frequency_by_element_cm-1": {"Cs": 57, "Re": 182, "F": 296}, "debye_temperature_of_the_mean_frequency_K": 483, "widest_gap_cm-1": 256, "branch_groups": [{"branches": 9, "range_cm-1": [0, 87], "kinetic_energy_percent": {"F": 46, "Cs": 33, "Re": 21}}, {"branches": 2, "range_cm-1": [100, 152], "kinetic_energy_percent": {"F": 97}}, {"branches": 2, "range_cm-1": [163, 175], "kinetic_energy_percent": {"F": 98}}, {"branches": 1, "range_cm-1": [205, 212], "kinetic_energy_percent": {"F": 97}}, {"branches": 2, "range_cm-1": [228, 250], "kinetic_energy_percent": {"F": 84, "Re": 16}}, {"branches": 2, "range_cm-1": [272, 294], "kinetic_energy_percent": {"F": 91}}, {"branches": 6, "range_cm-1": [550, 688], "kinetic_energy_percent": {"F": 91}}], "zero_point_energy_meV_per_atom": 46.8, "vibrational_free_energy_meV_per_atom": {"50 K": 45, "100 K": 40, "200 K": 18, "298 K": -13, "600 K": -146, "1000 K": -380}, "vibrational_entropy_J_per_K_mol_atoms": {"50 K": 7.1, "100 K": 14.9, "200 K": 26.1, "298 K": 34.0, "600 K": 49.8, "1000 K": 62.1}, "isochoric_heat_capacity_J_per_K_mol_atoms": {"50 K": 8.9, "100 K": 13.8, "200 K": 18.5, "298 K": 21.0, "600 K": 23.7, "1000 K": 24.5}, "isochoric_specific_heat_at_298_K_J_per_g_K": 0.388, "mean_on_site_force_constant_N_per_m": {"Cs": 30, "Re": 874, "F": 154}, "rms_displacement_along_one_axis_at_298_K_Å": {"Cs": 0.178, "Re": 0.155, "F": 0.214}, "rms_displacement_along_one_axis_at_0_K_Å": {"Cs": 0.052, "Re": 0.041, "F": 0.081}, "rms_displacement_by_axis_at_298_K_Å": {"Cs": {"c": 0.187, "perpendicular to c": 0.174}, "Re": {"c": 0.174, "perpendicular to c": 0.145}, "F": {"c": 0.235, "perpendicular to c": 0.202}}}, "ground_state": {"method": "r²SCAN", "program": "dft", "energy_above_hull_meV_per_atom": 0, "magnetic_order": "ferromagnetic", "kind_of_order_is_decided_in_this_method": false}, "notes_on_the_results": {"notes": ["For the interpolation, each force constant, apart from the dipoles' part, which is summed by Ewald's method, is shared among its pair's periodic images, with weights that fall as the seventh power of their distance, and the shares are then adjusted to meet Born and Huang's conditions of rotational invariance and zero stress. That leaves the modes at the superlattice's own wavevectors as they were calculated.", "Calculated apart, the lowest mode is 12 cm⁻¹ at q = (0, 0, 1/2), where the interpolation gives 15.", "The optical frequencies at Γ are without the shift of the longitudinal modes, which takes none above the highest.", "The zone's boundary is listed only where a wave doubles the cell. The softest mode there has 43% of its kinetic energy on Re, 32% on Cs and 25% on F, and moves the atoms mostly along c.", "The forces are those of its calculated ferromagnetic order at 0 K.", "The dispersion's lines are in the reciprocal axes of the conventional cell, and run from Γ up to the wave that doubles the primitive cell. A point with * is interpolated, which is least sure for the lowest branches, and can make a real mode imaginary, or an imaginary one real. At ζ = 0 the longitudinal modes have their shift for that direction. The moments make some equivalent directions unlike. Each line is only one of those, and its indices don't say which.", "The remaining notes are on the crystal's structure and ground state.", "The magnetic order is undecided, since the lowest states are too close to rank with confidence.", "A distortion to a lower symmetry strains the crystal by up to 2.9% and shifts atoms by up to 0.09 Å, which is averaged out in the structure that is given.", "Without a U, the gap in r²SCAN of a compound with moments on an open d shell can be several times too narrow."]}, "run_times": {"this_property": ["r²SCAN single point, 137 runs (spin-polarised): from 21 s (8 atoms, 384 k-points) to 5.5 min (48 atoms, 96 k-points) on 16 vCPUs (AMD EPYC), summing to 2.9 h.", "PBEsol+U single point, 4 runs (8 atoms, spin-polarised): from 7 s (36 k-points, light settings) to 12 s (72 k-points) on 4 vCPUs (AMD EPYC), summing to 39 s.", "PBEsol+U single point (8 atoms, 288 k-points, spin-polarised): 16 s on 16 vCPUs (AMD EPYC).", "PBEsol+U search for the lowest filling of the orbitals, 2 runs (8 atoms, spin-polarised, light settings): 7 s (16 k-points) and 42 s (3×3×3 k-mesh) on 4 vCPUs (AMD EPYC).", "PBEsol+U relaxation, 2 runs (8 atoms, spin-polarised): 14 s (288 k-points, 2 steps) and 42 s (144 k-points, 19 steps) on 16 vCPUs (AMD EPYC).", "PBEsol+U single point with band energies, 2 runs (8 atoms, 288 k-points, spin-polarised): 11 s (bands at 22 k-points) and 18 s (bands at 454 k-points) on 16 vCPUs (AMD EPYC).", "PBEsol+U DFPT permittivity and Born charges with their ground state (8 atoms, 168 k-points, further k-points of its own for the field's response, spin-polarised): 44 s on 16 vCPUs (AMD EPYC).", "phonopy, phonon spectrum and thermal properties from given force constants (8 atoms): 3 s on 4 vCPUs (Intel Xeon).", "phonopy, phonon spectrum and thermal properties from given force constants (8 atoms): 12 s on 1 vCPU (Intel Xeon).", "phonopy, phonon density of states from given force constants (8 atoms): 5 s on 1 vCPU (Intel Xeon).", "phonopy, phonon dispersion from given force constants (8 atoms): 1 s on 1 vCPU (Intel Xeon).", "Together these used 47 vCPU-hours."]}}